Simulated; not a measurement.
{"formula": "LaMgAu4In2", "space_group": "R-3m", "property": "plasma frequency and Fermi velocity", "method": {"name": "r²SCAN", "program": "The DFT code and BoltzTraP2 26.3.1", "known_error": "In our tests on 28 metals, its plasma frequencies missed the measured ones by 13% in the median and were mostly too high, most of all in the magnets Fe and FeSn, at 1.7 and 2.6 times the measured."}, "notes": ["BoltzTraP2 interpolated the bands from 1008 irreducible k-points. The sums over the Fermi surface are at 300 K, without spin–orbit coupling. The plasma frequency is Drude's, unscreened. All electrons are taken to have one mean free path λ, which isn't calculated. Correlations that make electrons heavier are left out."], "values": {"plasma_frequency_eV": 5.26, "rms_fermi_velocity_1e5_m_per_s": 8.04, "resistivity_times_mean_free_path_1e-16_ohm_m2": 15.0, "lowest_plasma_frequency_eV": 3.78, "highest_plasma_frequency_eV": 5.86, "resistivity_times_mean_free_path_along_best_axis_1e-16_ohm_m2": 12.6, "resistivity_times_mean_free_path_along_worst_axis_1e-16_ohm_m2": 24.8}, "structure": {"cell": {"a": 4.674, "c": 27.23}, "sites": [["La", "3a", 0, 0, 0], ["Mg", "3b", 0, 0, 0.5], ["Au", "6c", 0, 0, 0.1365], ["Au", "6c", 0, 0, 0.3947], ["In", "6c", 0, 0, 0.2431]], "relaxed_in": "r²SCAN", "starting_structure": "a calculated one from the Alexandria database"}, "ground_state": {"method": "r²SCAN", "program": "dft", "energy_above_hull_meV_per_atom": 23, "magnetic_order": "none"}, "notes_on_the_results": {"notes": ["The plasma frequency is 5.86 eV in the ab plane and 3.78 along c, with a root mean square of 5.26. On their own k-mesh, these sums have 0.35 states per eV and atom at the Fermi level.", "The resistivity times λ is 12.6 × 10⁻¹⁶ Ω m² in the ab plane and 24.8 along c, with a harmonic mean of 15.0."]}, "run_times": {"this_property": ["r²SCAN single point with band energies (8 atoms, 338 k-points, bands at 50 k-points): 18 s on 4 vCPUs (AMD EPYC).", "r²SCAN single point with band energies, 6 runs (8 atoms, 338 k-points): from 12 s (bands at 144 k-points) to 26 s (bands at 1,008 k-points) on 16 vCPUs (AMD EPYC), summing to 1.8 min.", "BoltzTraP2, band interpolation and Boltzmann transport, 4 runs (8 atoms, 7 bands): from 9 s (50 irreducible k-points) to 14 s (319 irreducible k-points) on 4 vCPUs (AMD EPYC), summing to 47 s.", "Together these used 33 vCPU-minutes."]}}